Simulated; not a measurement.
{"formula": "Rb2US2Cl4", "space_group": "C2/m", "property": "Bader charges", "method": {"name": "r²SCAN+rVV10, with Bader's analysis of the density", "program": "our DFT code", "known_error": "In our tests on over 100 crystals, our DFT code's and VASP's mean charges of an element differed by 0.01 e in the median, and by about 0.3 e at most, in perchlorates, where our DFT code's match a calculation with all the electrons."}, "notes": ["A Bader charge is not an oxidation state: in a salt it's usually smaller, and in an alloy it also counts how the atoms share the space.", "Our own script averages the atoms' charges, and gives any maximum of the density on a bond between two like atoms of a non-metal or metalloid to those atoms.", "The values leave out spin–orbit coupling.", "The remaining notes are on the crystal's structure and ground state.", "Where empty 5f levels set the gap, that in r²SCAN+rVV10 can be far narrower than a hybrid functional's, and we haven't tested it against measurement.", "With spin–orbit coupling a gap in r²SCAN+rVV10 is usually too narrow, so it needn't be nearer the real one than the gap without."], "structure": {"cell": {"a": 12.226, "b": 7.23, "c": 5.851, "beta": 89.61}, "sites": [["Rb", "4i", 0.3343, 0, 0.259], ["U", "2a", 0, 0, 0], ["S", "4i", 0.1565, 0, 0.7646], ["Cl", "8j", 0.088, 0.2592, 0.2449]], "relaxed_in": "r²SCAN+rVV10", "starting_structure": "a calculated one from the Alexandria database"}, "values": {"mean_charges_e": {"Rb": 0.87, "U": 2.29, "S": -0.73, "Cl": -0.64}, "mean_basin_volumes_Å3": {"Rb": 27.7, "U": 17.0, "S": 32.2, "Cl": 30.4}}, "ground_state": {"method": "r²SCAN+rVV10", "program": "our DFT code", "energy_above_hull_meV_per_atom": 114, "magnetic_order": "none"}, "run_times": {"this_property": ["Our DFT code, r²SCAN+rVV10 single point with Bader charges (9 atoms, 160 k-points): 22 s on 4 vCPUs (AMD EPYC)."]}}